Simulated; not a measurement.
{"formula": "Ag2NiF8", "space_group": "P2_1/c", "property": "altermagnetism and spin splitting", "method": {"name": "r²SCAN+U (U = 2.4 eV on Ni)", "program": "dft", "known_error": "Its classing of a given order agreed with a second analysis for all 137 antiferromagnets in our tests, and r²SCAN overstated the largest splitting by 40% in the one metal that we set against photoemission (Yang et al., arXiv:2405.12575)."}, "notes": ["These values belong to the calculated collinear order, which may well not be the real one, and another order would have others.", "The remaining notes are on the crystal's structure and ground state.", "In our tests on five chlorides and bromides, the gap in r²SCAN with a U was up to 1.5 eV too narrow. We have tested no fluoride, whose gap may be several eV too narrow.", "r²SCAN+U can choose the wrong magnetic order, or give one to a crystal that really has none."], "structure": {"cell": {"a": 5.448, "b": 5.162, "c": 10.871, "beta": 108.79}, "sites": [["Ag", "4e", 0.3591, 0.2249, 0.3259], ["Ni", "2a", 0, 0, 0], ["F", "4e", 0.0551, 0.1387, 0.1788], ["F", "4e", 0.1555, 0.1986, 0.4436], ["F", "4e", 0.3332, 0.6902, 0.5295], ["F", "4e", 0.4396, 0.7341, 0.2886]], "relaxed_in": "r²SCAN+U (U = 2.4 eV on Ni)", "starting_structure": "a guess, made by putting other elements into another crystal's structure, and relaxing or resizing it with learned potentials"}, "values": {"is_altermagnet": true, "largest_spin_moment_within_a_sphere_μB": 1.71, "wave_type": "d", "mean_splitting_in_the_top_1_eV_of_filled_states_eV": 0.014, "mean_splitting_in_the_bottom_1_eV_of_empty_states_eV": 0.014, "largest_splitting_in_those_filled_states_eV": 0.138, "is_clearly_below_other_sorts_of_order": false, "best_other_order_less_best_altermagnet_meV_per_magnetic_atom": null}, "ground_state": {"method": "r²SCAN+U", "program": "dft", "energy_above_hull_meV_per_atom": 0, "magnetic_order": "antiferromagnetic"}, "notes_on_the_results": {"notes": ["In the calculated order, spins are parallel out to 5.45 Å, and opposed in all of the Ni–Ni pairs at 6.02 Å and in all at 6.84 Å. The real crystal's pattern can be another.", "It is an altermagnet, of d-wave type. No translation or inversion takes one spin's atoms to the other's, but a twofold screw rotation does. So the two spins' bands are split, with a sign that changes across two surfaces through Γ. Of the orders that were searched, the best that isn't an altermagnet came out no higher than it. That compares the best order of each sort on the structure and k-points of the search's rougher runs, and so leaves out what each gains by relaxing. An order that alternates from cell to cell is no altermagnet. For each of the 7 distinct ways to double the cell, the one that is most like this order was also run, with no atom moved from this order's own relaxed structure. The lowest of those, which alternates across the (011) planes, lies 1.7 meV per Ni higher.", "The splittings leave out spin–orbit coupling, and are between each band and the same band of the other spin at its k-point. A mean splitting is over a mesh of 251 k-points that is skewed to keep off the planes where symmetry allows no splitting. The largest splitting found in the top 1 eV of the filled states is 0.14 eV, between −1.01 and −0.88 eV from the valence top, at a point near k = (0.31, 0.23, −0.33). Bands are paired in order of energy, which understates a splitting where they cross. Here k is in the reciprocal axes of the conventional cell."]}, "run_times": {"this_property": ["r²SCAN+U single point with band energies (22 atoms, 140 k-points, bands at 125 k-points, spin-polarised): 44 s on 16 vCPUs (AMD EPYC).", "r²SCAN+U single point, 8 runs (spin-polarised): from 25 s (22 atoms, 96 k-points) to 69 s (44 atoms, 48 k-points) on 16 vCPUs (AMD EPYC), summing to 6.0 min.", "Together these used 1.8 vCPU-hours."]}}